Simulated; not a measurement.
{"subject": "Diffusion of Al in place of Hf, with one Hf vacancy, at charge -5, along the (210) twin boundary of HfO2 (monoclinic)", "series": ["Vacancies, alone or with a guest, diffusing along the (210) twin boundary of HfO2 (monoclinic), in which the moving element or its charge changes", "Diffusion of Al in place of Hf, with one Hf vacancy, at charge -5, along grain boundaries of HfO2 (monoclinic), in which the boundary changes"], "method": "Plane-wave PAW r²SCAN, at a cutoff of 540 eV, with no spin–orbit coupling, zero-point energy, tunnelling or entropy. The periodic cell has 312 sites and one defect, 10.6 Å from its images. Its size is fixed, as are the atoms at its second boundary, 16.1 Å away on one side and 13.5 Å on the other side. The perfect crystal's cell has 240 sites, and meshes that are about as dense. A learned potential proposed the defect's forms and the hops between them, some of several atoms at once, within about 4.5 Å of the boundary. An optimiser of ours then relaxed on r²SCAN's forces the forms that might be lowest, and the forms and saddles of the lowest routes, aiming at 0.03 eV/Å, on 2 k-points and with a Gaussian smearing of 0.01 eV. Those runs had no spin. For some lesser hop it found only a path that stays under the route's top, and no saddle. Hops in which atoms pass from site to site in a ring round the cell were left out. Each relaxed hop was traced from end to end, in steps that move no atom by more than about 0.7 Å, so a short one may have no points but its ends and its top. No frequencies were calculated. Each energy is a single point on 2 k-points, with a search for lower electronic states, extrapolated from a smearing of 0.01 eV. In the hybrids that search is the program's lighter one. The other methods are such single points on r²SCAN's deciding structures, on 2 k-points, scaled to their own volume of HfO2: HSE06 (510 eV, lengths × 1), DD-PBE0 (510 eV, lengths × 1.001) and PBEsol (510 eV, lengths × 0.9974). Lengths, charges and moments are r²SCAN's. DD-PBE0 is a dielectric-dependent hybrid, whose share of exact exchange, 0.22, is one over r²SCAN's electronic permittivity of the host. The cell's charge is fixed, on a uniform background, with no correction for its images. Levels are means over the k-points, counted from the perfect crystal's valence edge. One with little share near the defect is the host's. The cell's charge bends the bands, and so shifts them by tenths of an eV or more. A route is a chain of hops that carries Al on without end, at least partly along the named direction, and its migration barrier is its highest point over that defect's lowest form. A guest and its vacancy or extra atom travel together, within about half the cell's width, so routes on which they part are left out. The perfect crystal's search was also given the hops of a route that a separate search of ours had found. Of the host's atoms only Hf was sent from site to site, so forms and routes with antisites weren't sought, though any that turned up count. They could raise or lower the barrier. Each migration barrier counts from the lowest state in its own cell, so where the boundary binds the mover it can have a higher one than the crystal and still carry more.", "known_errors": "In random cases with a gap, a second search, twice as hard and on another potential, changed the easiest direction's value by 0.14 eV on average (10% of the mean value), and by over 0.1 eV in 2 of 12, and the other direction's by 0.05 eV on average (3% of the mean value), and by over 0.1 eV in 1 of 10. In tests, mostly of metals' grain boundaries, a new search in a cell of about twice the area changed the easiest direction's value by 0.15 eV on average (8% of the mean value), and by over 0.1 eV in 7 of 12, and the other direction's by 0.13 eV on average (6% of the mean value), and by over 0.1 eV in 3 of 11. One ordered boundary or interface at 0 K isn't a real one, which is more disordered and has many routes.", "lab_check": "This sort missed its lab check, of migration barriers in oxides. The mean error of r²SCAN was 2.69 eV for 6 measured activation energies, none in HfO₂ (75% of their size, with all of ours too low). Differences between movers in one oxide were off by 2.33 eV, or 166% of their measured size. A measured one can include the cost of forming the defect, which a migration barrier doesn't.", "clean_boundary": {"method": "r²SCAN", "crystal": "monoclinic", "disorientation_deg": 128.09, "energy_J_m2": 1.608, "excess_volume_A": 0.07, "roomiest_hole_radius_A": 2.1, "roomiest_hole_radius_in_the_bulk_A": 2.03, "repeat_in_coincidence_cells": 1, "found_by": "A search of 2,432 trials on interatomic potentials, ranked by the learned PET-MAD, varied the grains' slide, the boundary's number of atoms and its repeat, at the crystal's composition. r²SCAN relaxed the lowest candidates, and this is the lowest of those that ended soundly, or the simplest that ties with it. Another form lies within 3% of its energy.", "electron's_potential_in_the_upper_grain_over_the_lower_eV": -0.29}, "gap_of_the_perfect_crystal_eV": {"r²SCAN": 4.59, "HSE06": 5.68, "DD-PBE0": 6.15, "PBEsol": 4.0}, "doubts": ["Some of these results are doubtful; see the notes after them."], "in_the_perfect_crystal": [{"defect": "Al in place of Hf, with one Hf vacancy", "searched": {"PET-MAD": {"starts": 73, "forms": 76, "paths": 126}, "r²SCAN": {"forms": 33, "paths": 18, "further_tops_looked_at": 3}}, "forms": [{"form": "A", "Al": {"neighbours_A": {"O": [1.81, 1.86, 1.86, 1.88, 1.94]}, "next_atom_beyond_those_A": 2.97, "Voronoi_volume_A3": 8.4, "from_the_nearest_Hf_site_A": 1.86, "Bader_charge_e": 2.59}, "emptiest_Hf_site_before_it_was_emptied": {"neighbours_A": {"O": [2.04, 2.05, 2.14, 2.14, 2.16, 2.24, 2.25]}, "next_atom_beyond_those_A": 3.31, "Voronoi_volume_A3": 9.2}, "nearest_atom_to_that_site_now_A": 2.14, "Al_to_that_A": 2.73, "levels": {"r²SCAN": {"highest_filled": {"eV": 0.14, "share_near_the_defect": 0.41}, "lowest_empty": {"eV": 4.65, "share_near_the_defect": 0.02}}, "HSE06": {"highest_filled": {"eV": 0.14, "share_near_the_defect": 0.39}, "lowest_empty": {"eV": 5.75, "share_near_the_defect": 0.02}}}, "over_the_lowest_form_eV": {"r²SCAN": 0.0}}, {"form": "B", "Al": {"neighbours_A": {"O": [1.68, 1.69, 1.8, 1.89]}, "next_atom_beyond_those_A": 2.89, "Voronoi_volume_A3": 9.5, "from_the_nearest_Hf_site_A": 1.84, "Bader_charge_e": 2.58}, "emptiest_Hf_site_before_it_was_emptied": {"neighbours_A": {"O": [2.04, 2.05, 2.14, 2.14, 2.16, 2.24, 2.25]}, "next_atom_beyond_those_A": 3.31, "Voronoi_volume_A3": 9.2}, "nearest_atom_to_that_site_now_A": 1.88, "Al_to_that_A": 1.88, "levels": {"r²SCAN": {"highest_filled": {"eV": 0.29, "share_near_the_defect": 0.62}, "lowest_empty": {"eV": 4.64, "share_near_the_defect": 0.01}}}, "over_the_lowest_form_eV": {"r²SCAN": 0.08}}, {"form": "C", "Al": {"neighbours_A": {"O": [1.77, 1.84, 1.94, 2.0, 2.1, 2.24]}, "next_atom_beyond_those_A": 2.99, "Voronoi_volume_A3": 7.9, "from_the_nearest_Hf_site_A": 0.34, "Bader_charge_e": 2.59}, "emptiest_Hf_site_before_it_was_emptied": {"neighbours_A": {"O": [2.04, 2.05, 2.14, 2.14, 2.16, 2.24, 2.25]}, "next_atom_beyond_those_A": 3.31, "Voronoi_volume_A3": 9.2}, "nearest_atom_to_that_site_now_A": 2.14, "Al_to_that_A": 3.99, "levels": {"r²SCAN": {"highest_filled": {"eV": 0.86, "share_near_the_defect": 0.89}, "lowest_empty": {"eV": 4.63, "share_near_the_defect": 0.01}}}, "over_the_lowest_form_eV": {"r²SCAN": 0.23}}, {"form": "D", "Al": {"neighbours_A": {"O": [1.76, 1.87, 1.89, 1.91, 2.25]}, "next_atom_beyond_those_A": 2.72, "Voronoi_volume_A3": 8.5, "from_the_nearest_Hf_site_A": 0.53, "Bader_charge_e": 2.59}, "emptiest_Hf_site_before_it_was_emptied": {"neighbours_A": {"O": [2.04, 2.05, 2.14, 2.14, 2.16, 2.24, 2.25]}, "next_atom_beyond_those_A": 3.31, "Voronoi_volume_A3": 9.2}, "nearest_atom_to_that_site_now_A": 2.11, "Al_to_that_A": 2.99, "levels": {"r²SCAN": {"highest_filled": {"eV": 0.42, "share_near_the_defect": 0.77}, "lowest_empty": {"eV": 4.64, "share_near_the_defect": 0.01}}}, "over_the_lowest_form_eV": {"r²SCAN": 0.57}}, {"form": "E", "Al": {"neighbours_A": {"O": [1.76, 1.91, 1.93, 1.94, 1.97]}, "next_atom_beyond_those_A": 3.01, "Voronoi_volume_A3": 8.8, "from_the_nearest_Hf_site_A": 1.28, "Bader_charge_e": 2.59}, "emptiest_Hf_site_before_it_was_emptied": {"neighbours_A": {"O": [2.04, 2.05, 2.14, 2.14, 2.16, 2.24, 2.25]}, "next_atom_beyond_those_A": 3.31, "Voronoi_volume_A3": 9.2}, "nearest_atom_to_that_site_now_A": 2.16, "Al_to_that_A": 2.51, "levels": {"r²SCAN": {"highest_filled": {"eV": 0.49, "share_near_the_defect": 0.74}, "lowest_empty": {"eV": 4.63, "share_near_the_defect": 0.01}}}, "over_the_lowest_form_eV": {"r²SCAN": 0.57}}, {"form": "F", "Al": {"neighbours_A": {"O": [1.79, 1.89, 1.89, 2.04, 2.13]}, "next_atom_beyond_those_A": 2.54, "Voronoi_volume_A3": 8.6, "from_the_nearest_Hf_site_A": 0.29, "Bader_charge_e": 2.59}, "emptiest_Hf_site_before_it_was_emptied": {"neighbours_A": {"O": [2.04, 2.05, 2.14, 2.14, 2.16, 2.24, 2.25]}, "next_atom_beyond_those_A": 3.31, "Voronoi_volume_A3": 9.2}, "nearest_atom_to_that_site_now_A": 2.12, "Al_to_that_A": 3.38, "levels": {"r²SCAN": {"highest_filled": {"eV": 0.55, "share_near_the_defect": 0.87}, "lowest_empty": {"eV": 4.64, "share_near_the_defect": 0.01}}}, "over_the_lowest_form_eV": {"r²SCAN": 0.88}}], "main_hops": [{"hop": 1, "between_forms": ["E", "D"], "atoms_that_move_A": [["Al", 2.12]], "Al_at_the_top": {"neighbours_A": {"O": [1.67, 1.73, 1.74]}, "next_atom_beyond_those_A": 2.75, "Voronoi_volume_A3": 10.8, "Bader_charge_e": 2.55}, "levels": {"r²SCAN": {"highest_filled": {"eV": 0.27, "share_near_the_defect": 0.37}, "lowest_empty": {"eV": 4.64, "share_near_the_defect": 0.01}}}, "top_over_its_two_ends_eV": {"r²SCAN": [0.8, 0.8]}, "top_over_the_lowest_form_eV": {"r²SCAN": 1.37}}, {"hop": 2, "between_forms": ["F", "C"], "atoms_that_move_A": [["Hf", 2.62]], "Hf_at_the_top": {"neighbours_A": {"O": [1.88, 1.93, 2.02]}, "next_atom_beyond_those_A": 2.37, "Voronoi_volume_A3": 11.6, "Bader_charge_e": 2.67}, "levels": {"r²SCAN": {"highest_filled": {"eV": 0.69, "share_near_the_defect": 0.83}, "lowest_empty": {"eV": 4.64, "share_near_the_defect": 0.02}}, "HSE06": {"highest_filled": {"eV": 0.71, "share_near_the_defect": 0.83}, "lowest_empty": {"eV": 5.74, "share_near_the_defect": 0.02}}}, "top_over_its_two_ends_eV": {"r²SCAN": [1.25, 1.9]}, "top_over_the_lowest_form_eV": {"r²SCAN": 2.13}}], "lowest_route_in_any_direction": {"hops_in_a_repeat": 12, "repeat_A": 5.29, "highest_hop": 2, "migration_barrier_eV": {"r²SCAN": 2.13, "HSE06": 2.24, "DD-PBE0": 2.21, "PBEsol": 2.1}}}], "at_the_boundary": [{"defect": "Al in place of Hf, with one Hf vacancy", "searched": {"PET-MAD": {"starts": 292, "forms": 363, "paths": 176}, "r²SCAN": {"forms": 73, "paths": 59, "further_tops_looked_at": 32}}, "forms": [{"form": "A", "Al": {"height_A": 0.69, "neighbours_A": {"O": [1.72, 1.83, 1.85, 1.85, 1.86]}, "next_atom_beyond_those_A": 2.77, "Voronoi_volume_A3": 7.5, "from_the_nearest_Hf_site_A": 0.35, "Bader_charge_e": 2.58}, "emptiest_Hf_site_before_it_was_emptied": {"height_A": 0.44, "neighbours_A": {"O": [1.94, 2.06, 2.07, 2.08, 2.1, 2.22]}, "next_atom_beyond_those_A": 2.88, "Voronoi_volume_A3": 9.2}, "nearest_atom_to_that_site_now_A": 1.39, "Al_to_that_A": 5.15, "levels": {"r²SCAN": {"highest_filled": {"eV": 0.82, "share_near_the_defect": 0.81}, "lowest_empty": {"eV": 4.26, "share_near_the_defect": 0.0}}, "HSE06": {"highest_filled": {"eV": 0.86, "share_near_the_defect": 0.81}, "lowest_empty": {"eV": 5.31, "share_near_the_defect": 0.0}}}, "over_the_lowest_form_eV": {"r²SCAN": 0.0}}, {"form": "B", "Al": {"height_A": 2.27, "neighbours_A": {"O": [1.88, 1.89, 1.95, 1.96, 2.02, 2.31]}, "next_atom_beyond_those_A": 2.77, "Voronoi_volume_A3": 8.3, "from_the_nearest_Hf_site_A": 0.28, "Bader_charge_e": 2.59}, "emptiest_Hf_site_before_it_was_emptied": {"height_A": 0.44, "neighbours_A": {"O": [1.94, 2.06, 2.07, 2.08, 2.1, 2.22]}, "next_atom_beyond_those_A": 2.88, "Voronoi_volume_A3": 9.2}, "nearest_atom_to_that_site_now_A": 1.96, "Al_to_that_A": 5.01, "levels": {"r²SCAN": {"highest_filled": {"eV": 0.89, "share_near_the_defect": 0.73}, "lowest_empty": {"eV": 4.3, "share_near_the_defect": 0.0}}}, "over_the_lowest_form_eV": {"r²SCAN": 2.25}}, {"form": "C", "Al": {"height_A": 0.1, "neighbours_A": {"O": [1.74, 1.76, 1.77, 1.85]}, "next_atom_beyond_those_A": 2.4, "Voronoi_volume_A3": 8.4, "from_the_nearest_Hf_site_A": 0.95, "Bader_charge_e": 2.57}, "emptiest_Hf_site_before_it_was_emptied": {"height_A": 2.37, "neighbours_A": {"O": [2.05, 2.07, 2.08, 2.18, 2.18, 2.23, 2.24]}, "next_atom_beyond_those_A": 3.18, "Voronoi_volume_A3": 9.3}, "nearest_atom_to_that_site_now_A": 2.17, "Al_to_that_A": 4.41, "levels": {"r²SCAN": {"highest_filled": {"eV": 1.06, "share_near_the_defect": 0.75}, "lowest_empty": {"eV": 4.27, "share_near_the_defect": 0.0}}}, "over_the_lowest_form_eV": {"r²SCAN": 2.53}}, {"form": "D", "Al": {"height_A": 2.46, "neighbours_A": {"O": [1.84, 1.88, 1.88, 1.89, 1.93, 2.38]}, "next_atom_beyond_those_A": 3.0, "Voronoi_volume_A3": 7.6, "from_the_nearest_Hf_site_A": 0.36, "Bader_charge_e": 2.6}, "emptiest_Hf_site_before_it_was_emptied": {"height_A": 0.44, "neighbours_A": {"O": [1.94, 2.06, 2.07, 2.08, 2.1, 2.22]}, "next_atom_beyond_those_A": 2.88, "Voronoi_volume_A3": 9.2}, "nearest_atom_to_that_site_now_A": 1.56, "Al_to_that_A": 3.09, "host_atoms_well_off_their_sites": 1, "levels": {"r²SCAN": {"highest_filled": {"eV": 0.66, "share_near_the_defect": 0.32}, "lowest_empty": {"eV": 4.23, "share_near_the_defect": 0.0}}}, "over_the_lowest_form_eV": {"r²SCAN": 2.89}}, {"form": "E", "Al": {"height_A": 1.25, "neighbours_A": {"O": [1.77, 1.79, 1.85, 1.87]}, "next_atom_beyond_those_A": 2.71, "Voronoi_volume_A3": 9.9, "from_the_nearest_Hf_site_A": 0.65, "Bader_charge_e": 2.58}, "emptiest_Hf_site_before_it_was_emptied": {"height_A": 0.67, "neighbours_A": {"O": [2.02, 2.07, 2.13, 2.14, 2.33, 2.47]}, "next_atom_beyond_those_A": 2.73, "Voronoi_volume_A3": 10.4}, "nearest_atom_to_that_site_now_A": 2.17, "Al_to_that_A": 5.07, "levels": {"r²SCAN": {"highest_filled": {"eV": 0.71, "share_near_the_defect": 0.55}, "lowest_empty": {"eV": 4.25, "share_near_the_defect": 0.0}}}, "over_the_lowest_form_eV": {"r²SCAN": 3.56}}, {"form": "F", "Al": {"height_A": 1.41, "neighbours_A": {"O": [1.7, 1.72, 1.75, 1.83]}, "next_atom_beyond_those_A": 2.89, "Voronoi_volume_A3": 9.3, "from_the_nearest_Hf_site_A": 2.18, "Bader_charge_e": 2.58}, "emptiest_Hf_site_before_it_was_emptied": {"height_A": 1.03, "neighbours_A": {"O": [2.02, 2.12, 2.14, 2.16, 2.18, 2.18, 2.29]}, "next_atom_beyond_those_A": 3.22, "Voronoi_volume_A3": 9.4}, "nearest_atom_to_that_site_now_A": 2.18, "Al_to_that_A": 2.61, "levels": {"r²SCAN": {"highest_filled": {"eV": 0.78, "share_near_the_defect": 0.67}, "lowest_empty": {"eV": 4.26, "share_near_the_defect": 0.0}}}, "over_the_lowest_form_eV": {"r²SCAN": 3.74}}, {"form": "G", "Al": {"height_A": 2.68, "neighbours_A": {"O": [1.73, 1.79, 1.79, 1.85]}, "next_atom_beyond_those_A": 2.51, "Voronoi_volume_A3": 8.3, "from_the_nearest_Hf_site_A": 0.47, "Bader_charge_e": 2.58}, "emptiest_Hf_site_before_it_was_emptied": {"height_A": 1.03, "neighbours_A": {"O": [2.02, 2.12, 2.14, 2.16, 2.18, 2.18, 2.29]}, "next_atom_beyond_those_A": 3.22, "Voronoi_volume_A3": 9.4}, "nearest_atom_to_that_site_now_A": 2.19, "Al_to_that_A": 3.82, "levels": {"r²SCAN": {"highest_filled": {"eV": 0.71, "share_near_the_defect": 0.63}, "lowest_empty": {"eV": 4.25, "share_near_the_defect": 0.0}}}, "over_the_lowest_form_eV": {"r²SCAN": 3.93}}, {"form": "H", "Al": {"height_A": 2.4, "neighbours_A": {"O": [1.76, 1.8, 1.93, 2.0, 2.03]}, "next_atom_beyond_those_A": 2.8, "Voronoi_volume_A3": 8.4, "from_the_nearest_Hf_site_A": 0.48, "Bader_charge_e": 2.58}, "emptiest_Hf_site_before_it_was_emptied": {"height_A": 1.03, "neighbours_A": {"O": [2.02, 2.12, 2.14, 2.16, 2.18, 2.18, 2.29]}, "next_atom_beyond_those_A": 3.22, "Voronoi_volume_A3": 9.4}, "nearest_atom_to_that_site_now_A": 1.85, "Al_to_that_A": 3.49, "levels": {"r²SCAN": {"highest_filled": {"eV": 0.93, "share_near_the_defect": 0.7}, "lowest_empty": {"eV": 4.19, "share_near_the_defect": 0.0}}}, "over_the_lowest_form_eV": {"r²SCAN": 3.99}}, {"form": "I", "Al": {"height_A": 1.3, "neighbours_A": {"O": [1.76, 1.78, 1.83, 1.85]}, "next_atom_beyond_those_A": 3.06, "Voronoi_volume_A3": 10.0, "from_the_nearest_Hf_site_A": 0.71, "Bader_charge_e": 2.58}, "emptiest_Hf_site_before_it_was_emptied": {"height_A": 3.48, "neighbours_A": {"O": [2.04, 2.11, 2.12, 2.16, 2.17, 2.2, 2.28]}, "next_atom_beyond_those_A": 3.34, "Voronoi_volume_A3": 9.4}, "nearest_atom_to_that_site_now_A": 2.08, "Al_to_that_A": 3.83, "host_atoms_well_off_their_sites": 1, "levels": {"r²SCAN": {"highest_filled": {"eV": 0.71, "share_near_the_defect": 0.09}, "lowest_empty": {"eV": 4.24, "share_near_the_defect": 0.0}}}, "over_the_lowest_form_eV": {"r²SCAN": 4.89}}], "main_hops": [{"hop": 1, "between_forms": ["G", "F"], "atoms_that_move_A": [["Al", 2.21], ["O", 1.17]], "Al_at_the_top": {"height_A": 1.75, "neighbours_A": {"O": [1.69, 1.7, 1.72]}, "next_atom_beyond_those_A": 2.76, "Voronoi_volume_A3": 10.4, "Bader_charge_e": 2.56}, "levels": {"r²SCAN": {"highest_filled": {"eV": 0.64, "share_near_the_defect": 0.51}, "lowest_empty": {"eV": 4.26, "share_near_the_defect": 0.0}}}, "top_over_its_two_ends_eV": {"r²SCAN": [0.56, 0.75]}, "top_over_the_lowest_form_eV": {"r²SCAN": 4.49}}, {"hop": 2, "between_forms": ["H", "D"], "atoms_that_move_A": [["Hf", 2.48], ["O", 1.34], ["O", 0.83], ["O", 0.81]], "Hf_at_the_top": {"height_A": 0.54, "neighbours_A": {"O": [1.93, 1.97, 2.04, 2.06]}, "next_atom_beyond_those_A": 2.45, "Voronoi_volume_A3": 10.0, "Bader_charge_e": 2.63}, "levels": {"r²SCAN": {"highest_filled": {"eV": 0.96, "share_near_the_defect": 0.78}, "lowest_empty": {"eV": 4.18, "share_near_the_defect": 0.0}}, "HSE06": {"highest_filled": {"eV": 1.04, "share_near_the_defect": 0.78}, "lowest_empty": {"eV": 5.23, "share_near_the_defect": 0.0}}}, "top_over_its_two_ends_eV": {"r²SCAN": [0.62, 1.72]}, "top_over_the_lowest_form_eV": {"r²SCAN": 4.61}}, {"hop": 3, "between_forms": ["C", "B"], "atoms_that_move_A": [["Al", 4.35]], "Al_at_the_top": {"height_A": 0.48, "neighbours_A": {"O": [1.73, 1.77, 1.77, 2.01]}, "next_atom_beyond_those_A": 2.42, "Voronoi_volume_A3": 8.7, "Bader_charge_e": 2.55}, "levels": {"r²SCAN": {"highest_filled": {"eV": 1.02, "share_near_the_defect": 0.77}, "lowest_empty": {"eV": 4.26, "share_near_the_defect": 0.0}}}, "top_over_its_two_ends_eV": {"r²SCAN": [2.54, 2.82]}, "top_over_the_lowest_form_eV": {"r²SCAN": 5.07}}, {"hop": 4, "between_forms": ["E", "I"], "atoms_that_move_A": [["Hf", 2.19]], "Hf_at_the_top": {"height_A": 2.26, "neighbours_A": {"O": [1.88, 1.89, 1.99, 2.06]}, "next_atom_beyond_those_A": 3.19, "Voronoi_volume_A3": 12.2, "Bader_charge_e": 2.61}, "levels": {"r²SCAN": {"highest_filled": {"eV": 0.71, "share_near_the_defect": 0.05}, "lowest_empty": {"eV": 4.27, "share_near_the_defect": 0.0}}, "HSE06": {"highest_filled": {"eV": 0.76, "share_near_the_defect": 0.05}, "lowest_empty": {"eV": 5.34, "share_near_the_defect": 0.0}}}, "top_over_its_two_ends_eV": {"r²SCAN": [1.88, 0.55]}, "top_over_the_lowest_form_eV": {"r²SCAN": 5.44}}], "lowest_route_along_[001]": {"hops_in_a_repeat": 18, "repeat_A": {"[001]": 5.3, "normal to [001]": 0.0}, "highest_hop": 2, "migration_barrier_eV": {"r²SCAN": 4.61, "HSE06": 4.67, "DD-PBE0": 4.62, "PBEsol": 4.33}}, "lowest_route_along_the_normal_to_[001]": {"hops_in_a_repeat": 35, "repeat_A": {"[001]": 0.84, "normal to [001]": 11.53}, "highest_hop": 4, "migration_barrier_eV": {"r²SCAN": 5.44, "HSE06": 5.45, "DD-PBE0": 5.41, "PBEsol": 4.9}}}], "result": {"in the perfect crystal": {"migration_barrier_eV": {"r²SCAN": 2.13, "HSE06": 2.24, "DD-PBE0": 2.21, "PBEsol": 2.1}}, "along [001]": {"migration_barrier_eV": {"r²SCAN": 4.61, "HSE06": 4.67, "DD-PBE0": 4.62, "PBEsol": 4.33}}, "along the normal to [001]": {"migration_barrier_eV": {"r²SCAN": 5.44, "HSE06": 5.45, "DD-PBE0": 5.41, "PBEsol": 4.9}}, "easiest_direction_less_the_perfect_crystal_eV": {"r²SCAN": 2.48, "HSE06": 2.43, "DD-PBE0": 2.41, "PBEsol": 2.22}, "agreement": "The methods agree on the sign. In r²SCAN, HSE06, DD-PBE0 and PBEsol the migration barrier is higher along the boundary. They span 0.26 eV, or 10% of the largest. A charged cell gives no segregation energy, so this doesn't say whether the boundary carries more or less than the crystal. A barrier can be higher only because the defect is bound.", "log10_rates": {"about": "The common logarithm of (kT/h) exp(−E/kT), per second, with that migration barrier as E. The prefactor is assumed, and entropies and correlation are left out, so it may be off by a few powers of ten. It's for a defect that is already there.", "at_400_C": {"easiest direction": {"r²SCAN": -21.4, "HSE06": -21.8, "DD-PBE0": -21.4, "PBEsol": -19.3, "spread": 2.5}, "perfect crystal": {"r²SCAN": -2.8, "HSE06": -3.6, "DD-PBE0": -3.4, "PBEsol": -2.6, "spread": 1.0}}, "at_1000_C": {"easiest direction": {"r²SCAN": -4.8, "HSE06": -5.1, "DD-PBE0": -4.9, "PBEsol": -3.7, "spread": 1.4}, "perfect crystal": {"r²SCAN": 5.0, "HSE06": 4.6, "DD-PBE0": 4.7, "PBEsol": 5.1, "spread": 0.5}}}}, "structures": {"of": "Al in place of Hf, with one Hf vacancy, at the boundary, relaxed in r²SCAN", "cell_A": [[10.5898, 0.0, 0.0], [4.4535, 11.5256, 0.0], [-1.4613, 3.6388, 29.6094]], "boundary_at_z_A": 14.8, "symbols": "O O O O O O O O O O O O O O O O O O O O O O O O O O O O O O O O Hf Hf Hf Hf Hf Hf Hf Hf Hf Hf Hf Hf O O O O O O O O O O O O O O O O O O O O O O O O O O O O O O O O O O O O O O O O O O O O O O O O O O O O O O O O O O O O O O O O O O O O O O O O O O O O O O O O O O O O O O O O O O O O O O O O O O O O O O O O O O O O O O O O O O O O O O O O O O O O O O O O O O O O O O O O O O O O O O O O O O O O O O O O O O O O O O O O O O O O O O O O O O O O O O O O Hf Hf Hf Hf Hf Hf Hf Hf Hf Hf Hf Hf Hf Hf Hf Hf Hf Hf Hf Hf Hf Hf Hf Hf Hf Hf Hf Hf Hf Hf Hf Hf Hf Hf Hf Hf Hf Hf Hf Hf Hf Hf Hf Hf Hf Hf Hf Hf Hf Hf Hf Hf Hf Hf Hf Hf Hf Hf Hf Hf Hf Hf Hf Hf Hf Hf Hf Hf Hf Hf Hf Hf Hf Hf Hf Hf Hf Hf Hf Hf Hf Hf Hf Hf Hf Hf Hf Hf Hf Hf Al", "lowest_form_A": [[3.61, 0.96, 0.06], [0.95, 1.27, 0.22], [4.02, 6.54, 0.29], [-0.8, 12.08, 26.71], [3.03, 6.0, 26.89], [1.89, 12.15, 26.93], [0.27, 6.89, 27.14], [1.88, 14.74, 27.4], [2.12, 9.15, 27.52], [-0.56, 9.35, 27.58], [0.02, 3.46, 27.64], [-1.38, 12.91, 29.04], [2.14, 7.18, 29.25], [-0.1, 10.9, 29.46], [-0.64, 7.63, 29.53], [1.34, 13.28, 29.56], [8.91, 0.96, 0.06], [6.24, 1.27, 0.22], [9.32, 6.54, 0.29], [4.5, 12.08, 26.71], [8.33, 6.0, 26.89], [7.19, 12.15, 26.93], [5.56, 6.89, 27.14], [7.17, 14.74, 27.4], [7.42, 9.15, 27.52], [4.74, 9.35, 27.58], [5.32, 3.46, 27.64], [3.92, 12.91, 29.04], [7.44, 7.18, 29.25], [5.2, 10.9, 29.46], [4.65, 7.63, 29.53], [6.63, 13.28, 29.56], [1.26, 5.2, 27.6], [0.44, 13.31, 27.83], [3.58, 7.65, 27.88], [-1.82, 10.93, 28.23], [2.91, 14.78, 29.3], [0.85, 9.02, 29.33], [6.56, 5.2, 27.6], [5.74, 13.31, 27.83], [8.88, 7.65, 27.88], [3.48, 10.93, 28.23], [8.2, 14.78, 29.3], [6.14, 9.02, 29.33], [-0.08, 10.62, 1.63], [2.25, 5.27, 1.76], [4.82, 4.46, 2.2], [2.4, 10.51, 2.24], [1.31, 2.61, 2.34], [-0.07, 8.03, 2.5], [2.6, 8.0, 2.52], [3.93, 1.81, 2.6], [2.14, 0.67, 4.02], [0.1, 6.02, 4.1], [2.75, 5.91, 4.16], [3.99, 11.38, 4.39], [0.46, 9.52, 4.49], [2.59, 3.44, 4.79], [-0.07, 3.38, 4.81], [3.12, 8.74, 4.9], [1.38, 7.49, 6.3], [0.09, 1.35, 6.36], [2.74, 1.27, 6.41], [4.03, 6.74, 6.64], [0.49, 4.87, 6.79], [1.76, 10.31, 7.04], [-0.89, 10.26, 7.06], [3.13, 4.09, 7.17], [1.39, 2.83, 8.57], [-0.72, 8.24, 8.62], [1.92, 8.14, 8.67], [4.04, 2.09, 8.91], [-0.36, 11.74, 9.06], [1.74, 5.64, 9.32], [4.38, 5.61, 9.3], [2.31, 11.0, 9.46], [0.64, 9.72, 10.84], [1.92, 3.49, 10.97], [4.59, 3.6, 10.88], [3.23, 9.01, 11.11], [0.86, 12.47, 11.56], [-0.31, 7.1, 11.22], [2.28, 6.31, 11.71], [3.53, 12.58, 11.58], [0.55, 5.04, 13.18], [3.87, 10.52, 13.06], [1.15, 10.47, 13.39], [2.28, 1.76, 13.88], [3.61, 7.71, 13.55], [3.25, 4.4, 13.54], [0.83, 7.92, 13.8], [4.94, 2.43, 13.76], [2.76, 11.83, 15.67], [3.54, 5.88, 15.49], [0.88, 6.05, 15.58], [0.22, 11.91, 15.51], [2.68, 8.33, 15.97], [0.92, 3.09, 16.16], [-0.05, 9.15, 16.23], [3.8, 3.1, 16.27], [1.57, 10.35, 17.65], [3.54, 5.11, 17.97], [2.4, 13.04, 18.14], [1.08, 5.1, 18.04], [-1.07, 11.2, 18.11], [3.76, 7.65, 18.45], [1.09, 7.62, 18.46], [0.62, 2.23, 18.54], [3.62, 9.69, 20.04], [0.97, 9.76, 20.05], [2.4, 3.47, 19.97], [-0.29, 4.3, 20.4], [3.24, 6.2, 20.55], [1.13, 12.23, 20.68], [-1.53, 12.34, 20.74], [0.6, 6.92, 20.84], [2.34, 8.2, 22.23], [-0.82, 2.83, 22.39], [1.82, 2.91, 22.38], [-0.3, 8.95, 22.57], [3.21, 10.84, 22.67], [0.52, 11.69, 23.04], [1.96, 5.36, 23.06], [-0.69, 5.49, 23.09], [2.37, 12.82, 24.44], [1.83, 7.54, 24.62], [-0.88, 7.52, 24.74], [-1.29, 3.95, 25.0], [1.88, 10.07, 25.05], [-0.2, 13.71, 25.04], [-0.61, 10.06, 25.07], [1.33, 4.84, 25.5], [5.22, 10.62, 1.63], [7.54, 5.27, 1.76], [10.11, 4.46, 2.21], [7.7, 10.51, 2.24], [6.6, 2.61, 2.34], [5.22, 8.03, 2.5], [7.9, 8.0, 2.52], [9.23, 1.81, 2.6], [7.44, 0.67, 4.02], [5.4, 6.01, 4.1], [8.04, 5.92, 4.15], [9.29, 11.38, 4.39], [5.76, 9.52, 4.49], [7.88, 3.44, 4.78], [5.22, 3.37, 4.81], [8.42, 8.74, 4.89], [6.68, 7.49, 6.3], [5.38, 1.35, 6.36], [8.03, 1.27, 6.41], [9.33, 6.74, 6.64], [5.78, 4.87, 6.78], [7.05, 10.31, 7.04], [4.4, 10.26, 7.06], [8.42, 4.09, 7.16], [6.68, 2.82, 8.55], [4.57, 8.24, 8.62], [7.21, 8.14, 8.67], [9.34, 2.11, 8.9], [4.95, 11.74, 9.05], [7.04, 5.64, 9.3], [9.68, 5.6, 9.29], [7.6, 10.99, 9.45], [5.93, 9.71, 10.83], [7.22, 3.49, 10.94], [9.88, 3.61, 10.88], [8.52, 8.99, 11.1], [6.19, 12.46, 11.55], [4.97, 7.11, 11.23], [7.58, 6.29, 11.68], [8.85, 12.56, 11.65], [5.84, 5.03, 13.14], [9.15, 10.48, 13.05], [6.46, 10.42, 13.37], [7.54, 1.8, 13.79], [8.91, 7.66, 13.53], [8.54, 4.38, 13.5], [6.12, 7.87, 13.76], [10.22, 2.44, 13.73], [8.27, 11.6, 15.66], [8.86, 5.83, 15.49], [6.18, 5.97, 15.55], [5.39, 11.72, 15.52], [7.98, 8.26, 15.96], [6.41, 2.87, 16.13], [5.26, 9.06, 16.29], [8.94, 2.89, 16.11], [6.86, 10.34, 17.68], [8.85, 5.05, 17.95], [7.66, 13.03, 18.15], [6.35, 5.07, 18.01], [4.22, 11.18, 18.08], [9.07, 7.63, 18.42], [6.39, 7.58, 18.47], [5.88, 2.28, 18.58], [8.93, 9.67, 20.04], [6.27, 9.74, 20.07], [7.7, 3.46, 20.01], [5.01, 4.32, 20.42], [8.54, 6.18, 20.53], [6.42, 12.23, 20.68], [3.77, 12.35, 20.72], [5.9, 6.92, 20.84], [7.65, 8.18, 22.23], [4.47, 2.83, 22.38], [7.11, 2.91, 22.4], [4.99, 8.96, 22.57], [8.5, 10.84, 22.67], [5.82, 11.69, 23.04], [7.26, 5.36, 23.06], [4.6, 5.49, 23.1], [7.67, 12.82, 24.44], [7.12, 7.54, 24.62], [4.41, 7.52, 24.74], [4.0, 3.95, 25.0], [7.18, 10.06, 25.05], [5.09, 13.71, 25.04], [4.69, 10.06, 25.07], [6.62, 4.84, 25.51], [4.92, 2.7, 1.09], [1.31, 8.99, 1.25], [2.26, 0.8, 1.94], [3.97, 6.29, 2.42], [3.96, 9.66, 3.3], [1.31, 4.36, 3.38], [1.38, 7.7, 4.31], [3.93, 1.66, 4.69], [4.02, 4.99, 5.61], [0.46, 11.26, 5.63], [1.37, 3.05, 6.56], [3.14, 8.56, 6.98], [3.19, 11.87, 7.89], [0.47, 6.6, 7.94], [0.58, 9.95, 8.84], [3.13, 3.89, 9.26], [3.19, 7.23, 10.16], [0.5, 1.92, 10.23], [0.55, 5.28, 11.12], [2.35, 10.81, 11.63], [3.21, 2.63, 12.49], [-0.34, 8.87, 12.38], [2.18, 6.23, 13.8], [-0.29, 12.15, 13.35], [-0.37, 4.15, 14.9], [-0.64, 7.55, 15.2], [1.69, 10.09, 15.55], [-1.26, 12.9, 16.8], [2.31, 6.53, 17.15], [2.3, 3.35, 17.76], [-0.22, 9.4, 18.3], [2.43, 11.33, 19.18], [-0.32, 5.97, 19.17], [2.35, 7.98, 20.17], [-0.23, 14.02, 20.55], [-0.33, 10.7, 21.43], [3.24, 4.43, 21.53], [2.35, 12.67, 22.36], [0.6, 7.17, 22.81], [3.25, 9.15, 23.82], [0.54, 3.86, 23.81], [3.13, 5.77, 24.76], [0.62, 11.71, 25.02], [0.62, 8.64, 25.87], [3.19, 13.72, 25.98], [10.21, 2.7, 1.09], [6.61, 8.99, 1.25], [7.55, 0.8, 1.94], [9.26, 6.29, 2.42], [9.25, 9.66, 3.3], [6.6, 4.36, 3.37], [6.67, 7.7, 4.31], [9.22, 1.66, 4.69], [9.32, 4.99, 5.6], [5.76, 11.26, 5.63], [6.66, 3.04, 6.54], [8.44, 8.55, 6.97], [8.48, 11.86, 7.88], [5.76, 6.6, 7.94], [5.88, 9.94, 8.83], [8.43, 3.9, 9.22], [8.48, 7.22, 10.14], [5.77, 1.95, 10.21], [5.83, 5.29, 11.11], [7.62, 10.78, 11.61], [8.56, 2.68, 12.38], [4.94, 8.9, 12.4], [7.48, 6.17, 13.76], [5.13, 12.2, 13.51], [4.84, 4.16, 14.88], [4.72, 7.52, 15.19], [6.96, 10.22, 15.55], [4.24, 12.89, 16.82], [7.61, 6.51, 17.13], [7.59, 3.36, 17.91], [5.09, 9.38, 18.31], [7.72, 11.32, 19.2], [4.96, 5.97, 19.17], [7.64, 7.97, 20.17], [5.09, 14.03, 20.52], [4.96, 10.7, 21.43], [8.55, 4.43, 21.57], [7.64, 12.67, 22.37], [5.89, 7.17, 22.81], [8.54, 9.15, 23.82], [5.83, 3.87, 23.81], [8.43, 5.77, 24.77], [5.92, 11.71, 25.03], [5.92, 8.64, 25.87], [8.49, 13.72, 25.98], [1.55, 13.2, 15.5]], "top_of_the_easiest_route_A": [[3.61, 0.96, 0.06], [0.95, 1.27, 0.22], [4.02, 6.54, 0.29], [-0.8, 12.08, 26.71], [3.03, 6.0, 26.89], [1.89, 12.15, 26.93], [0.27, 6.89, 27.14], [1.88, 14.74, 27.4], [2.12, 9.15, 27.52], [-0.56, 9.35, 27.58], [0.02, 3.46, 27.64], [-1.38, 12.91, 29.04], [2.14, 7.18, 29.25], [-0.1, 10.9, 29.46], [-0.64, 7.63, 29.53], [1.34, 13.28, 29.56], [8.91, 0.96, 0.06], [6.24, 1.27, 0.22], [9.32, 6.54, 0.29], [4.5, 12.08, 26.71], [8.33, 6.0, 26.89], [7.19, 12.15, 26.93], [5.56, 6.89, 27.14], [7.17, 14.74, 27.4], [7.42, 9.15, 27.52], [4.74, 9.35, 27.58], [5.32, 3.46, 27.64], [3.92, 12.91, 29.04], [7.44, 7.18, 29.25], [5.2, 10.9, 29.46], [4.65, 7.63, 29.53], [6.63, 13.28, 29.56], [1.26, 5.2, 27.6], [0.44, 13.31, 27.83], [3.58, 7.65, 27.88], [-1.82, 10.93, 28.23], [2.91, 14.78, 29.3], [0.85, 9.02, 29.33], [6.56, 5.2, 27.6], [5.74, 13.31, 27.83], [8.88, 7.65, 27.88], [3.48, 10.93, 28.23], [8.2, 14.78, 29.3], [6.14, 9.02, 29.33], [-0.07, 10.63, 1.63], [2.25, 5.28, 1.75], [4.82, 4.46, 2.2], [2.41, 10.51, 2.24], [1.31, 2.61, 2.34], [-0.08, 8.03, 2.49], [2.6, 8.0, 2.52], [3.94, 1.81, 2.6], [2.15, 0.68, 4.01], [0.11, 6.02, 4.09], [2.76, 5.92, 4.15], [4.0, 11.39, 4.38], [0.48, 9.52, 4.47], [2.6, 3.44, 4.77], [-0.06, 3.38, 4.8], [3.14, 8.74, 4.89], [1.4, 7.49, 6.3], [0.1, 1.36, 6.35], [2.75, 1.28, 6.4], [4.05, 6.76, 6.64], [0.49, 4.88, 6.77], [1.77, 10.3, 7.01], [-0.88, 10.26, 7.04], [3.12, 4.13, 7.15], [1.41, 2.85, 8.54], [-0.7, 8.24, 8.61], [1.93, 8.14, 8.66], [4.07, 2.14, 8.85], [-0.32, 11.75, 9.02], [1.76, 5.66, 9.31], [4.4, 5.62, 9.31], [2.38, 10.9, 9.4], [0.63, 9.74, 10.83], [1.94, 3.51, 10.93], [4.6, 3.64, 10.91], [3.24, 9.02, 11.12], [1.23, 12.57, 11.2], [-0.32, 7.09, 11.26], [2.24, 6.34, 11.69], [3.67, 12.52, 11.66], [0.54, 5.0, 13.17], [3.84, 10.47, 13.15], [1.22, 10.33, 13.37], [2.19, 1.85, 13.82], [3.64, 7.65, 13.53], [3.26, 4.45, 13.45], [0.86, 7.96, 13.93], [4.62, 2.41, 14.01], [2.58, 11.67, 15.61], [3.55, 5.83, 15.51], [0.9, 5.97, 15.59], [-0.48, 12.57, 16.11], [2.72, 8.2, 15.98], [1.01, 2.98, 16.15], [-0.04, 9.15, 16.19], [3.72, 3.22, 16.31], [1.58, 10.24, 17.65], [3.53, 5.08, 18.03], [2.28, 13.0, 18.09], [1.07, 5.04, 18.06], [-1.0, 11.16, 18.39], [3.75, 7.63, 18.48], [1.08, 7.55, 18.46], [0.62, 2.17, 18.54], [3.61, 9.68, 20.05], [0.95, 9.71, 20.06], [2.44, 3.38, 19.98], [-0.26, 4.28, 20.42], [3.21, 6.17, 20.57], [1.11, 12.22, 20.68], [-1.55, 12.37, 20.75], [0.59, 6.91, 20.86], [2.35, 8.18, 22.24], [-0.81, 2.8, 22.4], [1.81, 2.89, 22.38], [-0.31, 8.96, 22.57], [3.19, 10.83, 22.68], [0.5, 11.69, 23.03], [1.96, 5.35, 23.07], [-0.69, 5.48, 23.1], [2.37, 12.81, 24.44], [1.83, 7.54, 24.63], [-0.87, 7.51, 24.72], [-1.29, 3.94, 25.0], [1.88, 10.07, 25.06], [-0.2, 13.71, 25.06], [-0.61, 10.05, 25.07], [1.33, 4.83, 25.5], [5.22, 10.63, 1.63], [7.54, 5.27, 1.75], [10.11, 4.46, 2.2], [7.7, 10.51, 2.24], [6.61, 2.61, 2.34], [5.22, 8.03, 2.49], [7.9, 8.0, 2.51], [9.23, 1.81, 2.6], [7.45, 0.68, 4.02], [5.4, 6.02, 4.09], [8.05, 5.92, 4.15], [9.29, 11.39, 4.38], [5.77, 9.53, 4.47], [7.89, 3.44, 4.78], [5.23, 3.39, 4.81], [8.43, 8.74, 4.89], [6.69, 7.49, 6.29], [5.4, 1.36, 6.34], [8.04, 1.27, 6.41], [9.33, 6.75, 6.64], [5.79, 4.88, 6.78], [7.07, 10.32, 7.01], [4.42, 10.26, 7.05], [8.43, 4.1, 7.16], [6.7, 2.85, 8.56], [4.58, 8.25, 8.62], [7.23, 8.15, 8.65], [9.36, 2.1, 8.91], [4.99, 11.76, 9.03], [7.05, 5.68, 9.31], [9.7, 5.59, 9.3], [7.63, 11.0, 9.41], [5.94, 9.74, 10.82], [7.22, 3.59, 10.95], [9.89, 3.59, 10.88], [8.55, 9.01, 11.03], [6.23, 12.53, 11.57], [4.99, 7.12, 11.25], [7.56, 6.34, 11.72], [8.81, 12.64, 11.46], [5.84, 5.06, 13.19], [9.07, 10.44, 12.99], [6.41, 10.48, 13.3], [7.21, 1.92, 13.56], [8.94, 7.62, 13.56], [8.55, 4.35, 13.49], [6.17, 8.07, 13.92], [10.1, 2.33, 13.8], [8.22, 11.1, 15.5], [8.87, 5.76, 15.51], [6.18, 6.09, 15.59], [5.48, 11.81, 15.49], [8.0, 8.17, 16.0], [6.57, 3.5, 16.07], [5.16, 9.06, 16.3], [9.01, 2.87, 16.17], [6.85, 10.24, 17.7], [8.88, 5.04, 17.97], [7.75, 12.89, 17.92], [6.39, 5.1, 18.15], [4.19, 11.17, 18.06], [9.08, 7.6, 18.44], [6.38, 7.58, 18.48], [5.88, 2.4, 18.67], [8.85, 9.62, 20.1], [6.23, 9.71, 20.11], [7.72, 3.45, 20.07], [5.02, 4.32, 20.49], [8.55, 6.16, 20.55], [6.41, 12.19, 20.66], [3.75, 12.33, 20.72], [5.88, 6.91, 20.88], [7.64, 8.16, 22.25], [4.48, 2.82, 22.42], [7.12, 2.9, 22.45], [4.98, 8.95, 22.58], [8.49, 10.83, 22.66], [5.8, 11.7, 23.04], [7.26, 5.36, 23.08], [4.59, 5.48, 23.12], [7.66, 12.82, 24.45], [7.13, 7.54, 24.65], [4.42, 7.52, 24.74], [4.0, 3.95, 25.02], [7.18, 10.07, 25.05], [5.09, 13.71, 25.05], [4.69, 10.06, 25.07], [6.62, 4.84, 25.52], [4.92, 2.71, 1.1], [1.31, 8.99, 1.26], [2.26, 0.8, 1.94], [3.97, 6.29, 2.42], [3.96, 9.67, 3.3], [1.32, 4.37, 3.38], [1.38, 7.71, 4.31], [3.94, 1.67, 4.69], [4.04, 5.0, 5.6], [0.47, 11.26, 5.62], [1.38, 3.05, 6.54], [3.15, 8.57, 6.98], [3.2, 11.86, 7.89], [0.48, 6.6, 7.93], [0.6, 9.95, 8.83], [3.16, 3.9, 9.22], [3.2, 7.26, 10.16], [0.53, 1.94, 10.19], [0.54, 5.3, 11.08], [2.28, 10.81, 11.64], [3.29, 2.65, 12.35], [-0.36, 8.98, 12.44], [2.19, 6.15, 13.75], [-0.38, 4.11, 14.86], [-0.62, 7.48, 15.22], [1.23, 13.23, 15.4], [1.72, 9.81, 15.33], [2.31, 6.45, 17.16], [2.28, 3.35, 17.84], [-0.17, 9.33, 18.27], [2.38, 11.3, 19.14], [-0.32, 5.96, 19.2], [2.34, 7.97, 20.19], [-0.22, 14.05, 20.69], [-0.35, 10.7, 21.41], [3.24, 4.41, 21.56], [2.34, 12.65, 22.36], [0.59, 7.17, 22.83], [3.25, 9.14, 23.84], [0.54, 3.86, 23.82], [3.13, 5.77, 24.78], [0.62, 11.71, 25.02], [0.62, 8.64, 25.88], [3.19, 13.71, 25.99], [10.21, 2.7, 1.1], [6.61, 8.99, 1.26], [7.55, 0.8, 1.95], [9.27, 6.29, 2.42], [9.26, 9.67, 3.3], [6.61, 4.37, 3.38], [6.68, 7.71, 4.31], [9.23, 1.67, 4.7], [9.33, 5.0, 5.6], [5.77, 11.26, 5.62], [6.67, 3.05, 6.56], [8.45, 8.57, 6.97], [8.51, 11.89, 7.87], [5.78, 6.62, 7.93], [5.9, 9.96, 8.83], [8.43, 3.89, 9.22], [8.52, 7.24, 10.16], [5.83, 1.9, 10.26], [5.85, 5.31, 11.09], [7.72, 10.82, 11.6], [8.52, 2.58, 12.29], [4.96, 8.92, 12.38], [7.53, 6.1, 13.77], [5.04, 12.15, 13.34], [4.9, 4.23, 14.93], [4.67, 7.5, 15.2], [7.83, 12.98, 15.34], [6.86, 9.8, 15.32], [4.21, 12.84, 16.77], [7.59, 6.48, 17.15], [7.63, 3.42, 17.93], [5.06, 9.36, 18.32], [7.63, 11.18, 19.22], [4.95, 5.98, 19.23], [7.63, 7.93, 20.19], [5.07, 13.99, 20.54], [4.94, 10.69, 21.45], [8.57, 4.42, 21.6], [7.63, 12.66, 22.37], [5.88, 7.16, 22.85], [8.54, 9.14, 23.82], [5.83, 3.88, 23.86], [8.43, 5.78, 24.78], [5.91, 11.71, 25.03], [5.92, 8.64, 25.89], [8.48, 13.71, 26.0], [-1.06, 12.76, 17.7]]}, "notes_on_the_results": {"doubts": ["For Al in place of Hf, with one Hf vacancy, at the boundary: the two grains differ in potential, which draws its charge to one side, and which a real boundary's space charge would partly screen."]}, "run_times": ["search for forms and paths on the learned potential PET-MAD, 4 runs (239 to 311 atoms): 2 to 22,070 s each on 16 vCPUs (AMD EPYC, AMD EPYC 9755).", "r²SCAN relaxations of forms, paths and saddles in the DFT code, 150 runs (239 to 311 atoms): 9 to 541 s each on one H100.", "search for forms and paths on the learned potential PET-MAD, 35 runs (239 to 311 atoms): 2 to 17,161 s each on 8 vCPUs (AMD EPYC, AMD EPYC 9755, Intel Xeon).", "r²SCAN single point, with a search for lower electronic states, in the DFT code, 23 runs (239 to 312 atoms): 27 to 61 s each on one H100.", "HSE06 stresses of the perfect crystal, for its lattice, in the DFT code (12 atoms): 42 s on 16 vCPUs (AMD EPYC).", "HSE06 single point, with a search for lower electronic states, in the DFT code, 5 runs (239 to 311 atoms): 86 to 147 s each on one H100.", "r²SCAN electronic permittivity of the perfect crystal (12 atoms): 29 s on 16 vCPUs (AMD EPYC).", "DD-PBE0 stresses of the perfect crystal, for its lattice, in the DFT code (12 atoms): 34 s on 16 vCPUs (AMD EPYC).", "DD-PBE0 single point, with a search for lower electronic states, in the DFT code, 5 runs (239 to 311 atoms): 98 to 188 s each on one H100.", "PBEsol stresses of the perfect crystal, for its lattice, in the DFT code (12 atoms): 10 s on 16 vCPUs (AMD EPYC).", "PBEsol single point, with a search for lower electronic states, in the DFT code, 5 runs (239 to 311 atoms): 16 to 33 s each on one H100.", "HSE06 single point, with a search for lower electronic states, in the DFT code, 2 runs (240 to 312 atoms): 86 to 133 s each on one H200.", "DD-PBE0 single point, with a search for lower electronic states, in the DFT code, 2 runs (240 to 312 atoms): 99 to 162 s each on one H200.", "PBEsol single point, with a search for lower electronic states, in the DFT code, 2 runs (240 to 312 atoms): 21 to 25 s each on one H200.", "r²SCAN band edges of the perfect crystal (12 atoms): 5 s on 16 vCPUs (AMD EPYC).", "HSE06 band edges of the perfect crystal (12 atoms): 14 s on 16 vCPUs (AMD EPYC).", "DD-PBE0 band edges of the perfect crystal (12 atoms): 16 s on 16 vCPUs (AMD EPYC).", "PBEsol band edges of the perfect crystal (12 atoms): 4 s on 16 vCPUs (AMD EPYC).", "r²SCAN relaxations of forms, paths and saddles in the DFT code, 42 runs (239 atoms): 134 to 3,706 s each on 16 vCPUs (AMD EPYC 9755, Intel Xeon 6975P-C, Intel Xeon Platinum 8488C)."]}